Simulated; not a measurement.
{"formula": "CsRbPdBr4", "space_group": "Pmmm", "property": "refractive index and optical absorption", "method": {"name": "r²SCAN+rVV10 by independent particles, moved to HSE06's gap, without excitons, local fields, phonons or spin–orbit coupling", "program": "dft", "known_error": "In our tests on 54 crystals with direct gaps over 1.2 eV, it missed the refractive index measured below the gap by 3% on average, while Abbe numbers were about a quarter too high, and absorption near the edge was often only half the measured."}, "notes": ["The onsets share the error of HSE06's gap. In our tests on nine compounds of Pd, Pt or Ir without moments, none an oxide, fluoride or chloride, HSE06 missed the measured gap by 0.3 eV on average, either way.", "Coordinates of k are in the reciprocal axes of the conventional cell.", "The remaining notes are on the crystal's structure and ground state.", "In our tests on compounds of Rh, Ir, Pd, Pt or Au with oxygen or a halogen, the gap in r²SCAN+rVV10 was typically 30 to 50% narrower than HSE06's, which may itself be too wide."], "caution": "Some of these results are doubtful; see the notes after them.", "structure": {"cell": {"a": 4.602, "b": 7.464, "c": 7.821}, "sites": [["Cs", "1a", 0, 0, 0], ["Rb", "1g", 0, 0.5, 0.5], ["Pd", "1d", 0.5, 0, 0.5], ["Br", "4v", 0.5, 0.2345, 0.2791]], "relaxed_in": "r²SCAN+rVV10", "starting_structure": "a calculated one from the Open Quantum Materials Database"}, "values": {"refractive_index_at_long_wavelengths": 1.78, "electronic_permittivity": 3.17, "refractive_index_at_589_nm": 1.84, "refractive_index_at_589_nm_by_polarisation": {"along a": 1.65, "along b": 1.94, "along c": 1.92}, "birefringence_at_long_wavelengths": 0.229, "birefringence_at_589_nm": 0.285, "abbe_number": null, "onset_of_direct_absorption_at_1_per_μm_eV": 3.56, "onset_above_band_gap_eV": 0.84, "onset_of_direct_absorption_at_10_per_μm_eV": 3.85, "direct_absorption_at_589_nm_per_μm": 0, "efficiency_of_an_ideal_solar_cell_0.5_μm_thick_by_direct_absorption_percent": 1.3}, "ground_state": {"method": "r²SCAN+rVV10", "program": "dft", "energy_above_hull_meV_per_atom": 16, "magnetic_order": "none"}, "notes_on_the_results": {"notes": ["Every transition is moved up by 1.17 eV, which makes the least direct gap 2.72 eV, as in HSE06. That is also its band gap.", "The transition across r²SCAN+rVV10's least direct gap, at the zone-boundary point k = (0, 0.5, 0.5), is forbidden or nearly so: its Kane energy 2|p|²/m is under 0.01 eV. The first transition at that point whose mean Kane energy is 1 eV or more lies 2.22 eV higher.", "Direct absorption that is under 1 per μm, but can still matter in a thick piece, begins at the least direct gap of 2.72 eV.", "Some polarisation reaches 1 per μm at 3.41 eV, and at 5.82 eV all of them do, a spread of 2.41 eV. By axis, it is first reached at 5.82 eV along a, 3.56 eV along b and 3.41 eV along c. In between, the strongest absorption falls back to 1.4 per μm, at 4.78 eV.", "Up to 10 eV, the mean ε₂, smoothed by 0.1 eV, has peaks of 2.6 at 4.2 eV, 3.3 at 5.3 eV and 1.2 at 6.7 eV.", "The mean index rises by 0.0499 from 656 to 486 nm, for an Abbe number of 16.8, which doesn't count, since the crystal absorbs at or near those wavelengths.", "Sunlight (AM1.5G) offers 3.8 mA/cm² above the band gap of 2.72 eV, of which a film 500 nm thick on a mirror, with no reflection at its front, absorbs 0.6. With only the radiative loss of a perfect absorber with that gap, a film's efficiency would be 1.3%.", "Spin–orbit coupling, which is left out, narrows the least direct gap by 0.10 eV, and may move the onsets by as much."]}, "run_times": {"this_property": ["HSE06 single point with band energies, 2 runs (7 atoms, 45 k-points): 9 s (bands at 1 k-point) and 30 s (bands at 7 k-points) on 16 vCPUs.", "r²SCAN+rVV10 single point with independent-particle optics (7 atoms, 60 k-points, 30-point k-mesh for the optics, 83 bands, k·p interpolation between the k-points): 79 s on 4 vCPUs (Intel Xeon).", "r²SCAN+rVV10 single point with independent-particle optics (7 atoms, 60 k-points, 1 k-point for the optics, 21 empty bands): 23 s on 4 vCPUs (Intel Xeon).", "Together these used 17 vCPU-minutes."]}}